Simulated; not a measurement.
{"formula": "Ta2Mn3Co", "space_group": "R-3m", "property": "electric field gradients and quadrupole couplings", "method": {"name": "r²SCAN", "program": "dft", "known_error": "In our tests on 74 crystals, none a known magnet or with a U, 83 quadrupole couplings lay typically 10% from the measured ones, but small ones can be far off, and in four salts with nearly degenerate d orbitals Fe's Mössbauer splittings were mostly 1.6 to 3 times too large."}, "notes": ["The gradients are for atoms at rest. Vzz is the tensor's principal value of largest size. A coupling is the size of eQVzz/h, for the isotope's tabulated quadrupole moment Q (Stone, IAEA, INDC(NDS)-0833, 2021).", "Spin–orbit coupling is left out, which can move the gradients at and beside Ta. In our tests it moved some heavy elements' by next to nothing, and Bi's in Bi₂Se₃ by over half.", "The gradients are those of the magnetic state, whose order, uneven filling of the orbitals or slight distortion can give a site a gradient or an asymmetry that the structure's symmetry forbids. Where it makes a site's atoms differ, the largest is given. An NQR line leaves out the hyperfine field of that order, which would split it.", "The remaining notes are on the crystal's structure and ground state.", "r²SCAN puts the magnetic metals Cr, Fe and Co too low in energy beside many of their compounds, so one that has been made can seem unstable, most of all where that element is among its competing phases.", "r²SCAN can give a metal moments that are too large, or that the real one lacks, and can choose the wrong order."], "caution": "Some of these results are doubtful; see the notes after them.", "structure": {"cell": {"a": 4.947, "c": 11.661}, "sites": [["Ta", "6c", 0, 0, 0.374], ["Mn", "9d", 0.5, 0, 0.5], ["Co", "3a", 0, 0, 0]], "relaxed_in": "r²SCAN", "starting_structure": "a calculated one from the Alexandria database"}, "values": {"sites": {"Ta": {"Vzz_1e21_V_per_m2": -4.01, "asymmetry": 0.0, "isotope": "181Ta", "quadrupole_coupling_size_MHz": 307, "highest_NQR_line_MHz": 65.9}, "Mn": {"Vzz_1e21_V_per_m2": -3.15, "asymmetry": 0.12, "isotope": "55Mn", "quadrupole_coupling_size_MHz": 25.1, "highest_NQR_line_MHz": 7.51}, "Co": {"Vzz_1e21_V_per_m2": -5.15, "asymmetry": 0.0, "Vzz_axis": "along c", "isotope": "59Co", "quadrupole_coupling_size_MHz": 52.3, "highest_NQR_line_MHz": 11.2}}}, "ground_state": {"method": "r²SCAN", "program": "dft", "energy_above_hull_meV_per_atom": 64, "magnetic_order": "ferromagnetic"}, "notes_on_the_results": {"notes": ["By Löwdin's projections, Co's d orbitals hold 7.76 electrons, and dxy + dx²−y² − (dxz + dyz)/2 − dz² is −0.10, with z along the axis of Vzz. These counts move charge from anions to cations, so they compare only between sites with like neighbours, and to about 0.03 electron. A positive imbalance makes Vzz more positive, but uneven p orbitals, which aren't counted, often outweigh it.", "At Ta and Mn, a coarser mesh of k-points may change the gradient by up to a quarter, or by 0.04 × 10²¹ V/m² where it is small."]}, "run_times": {"this_property": ["r²SCAN single point with electric field gradients, 2 runs (6 atoms, spin-polarised): 26 s (13×13×13 k-mesh) and 54 s (17×17×17 k-mesh) on 16 vCPUs (AMD EPYC).", "r²SCAN single point (6 atoms, 10×10×10 k-mesh, spin-polarised): 57 s on 4 vCPUs (AMD EPYC).", "Together these used 25 vCPU-minutes."]}}